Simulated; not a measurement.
{"formula": "AgCd2AlS4", "space_group": "I-42m", "property": "point defect", "of": {"defect": "S vacancy"}, "method": {"name": "HSE06 supercell at one k-point, with the atoms held where r²SCAN left them after a search in PBEsol, and corrected for its size", "program": "VASP 6.6.1, with our DFT code for the band gap and the permittivities, and pydefect 0.10.1 for the correction", "known_error": "Seven anion vacancies' levels were 0.5 eV from measured ones on average."}, "notes": ["Charges from +2 to −2 were calculated, in a supercell of 48 atoms whose images lie 10.7 Å apart. There, at one mean-value k-point, away from Γ, VASP relaxed 14 defect structures with PBEsol, and then, with r²SCAN, the best at each charge that the defect held. A relaxation stops, often at its first step in the second functional, once it is predicted to gain under 4 meV more in the first or 8 meV in the second, and that gain is counted. One that runs out of steps may have up to 50 meV left. The size correction (after Kumagai and Oba) uses a static permittivity of 8.3 to 8.6 by axis.", "Only the nearest neighbours are listed, so longer bonds may be left out.", "The remaining notes are on the crystal's structure and ground state.", "r²SCAN puts Cu's and Ag's filled d levels too high, so such a compound's gap is typically 0.6 to 1.1 eV too narrow, and can close."], "caution": "Some of these results are doubtful; see the notes after them.", "structure": {"cell": {"a": 5.818, "c": 10.997}, "sites": [["Ag", "2a", 0, 0, 0], ["Cd", "4d", 0, 0.5, 0.25], ["Al", "2b", 0, 0, 0.5], ["S", "8i", 0.2271, 0.2271, 0.3843]], "relaxed_in": "r²SCAN", "starting_structure": "a calculated one, made by putting other elements into a structure from the Materials Project or the Crystallography Open Database and relaxing it with the learned potential PET-OMat"}, "values": {"host_band_gap_eV": 2.47, "stable_charges": [2, 0], "transition_levels": [{"charges": "+2/0", "above_valence_band_eV": 1.2, "below_conduction_band_eV": 1.27}]}, "ground_state": {"method": "r²SCAN", "program": "our DFT code", "energy_above_hull_meV_per_atom": 0, "magnetic_order": "none"}, "notes_on_the_results": {"notes": ["VASP then ran HSE06 on four of the defect's structures and on the perfect cell, with the atoms held. Those are the states that were stable in r²SCAN or might become so, and the hybrid hasn't tested any other charge. The valence-band top is the perfect cell's highest level, moved by r²SCAN's step from its k-point to the true top, and the gap of 2.5 eV is HSE06's by our DFT code.", "As the Fermi level rises through the gap, the defect's charge goes from +2 to 0. (+2/0) lies 1.20 eV above the valence-band top and 1.27 eV below the conduction-band bottom. It takes more than one electron at once (negative U), and there the charge +1 lies 1.07 eV higher. No negative state was found to be stable in the gap (though the crossing (0/−1) lies only 0.14 eV inside the conduction band).", "Counting from the valence-band top, the study from r²SCAN's energies, in the same gap, has (+2/0) at 1.04 eV.", "At a charge of +2, its nearest Al (at first 2.26 Å away) moves about 0.65 Å outwards, its 2 nearest Cd (at first 2.54 Å away) move about 0.7 Å outwards, and its nearest Ag (at first 2.58 Å away) moves about 0.6 Å outwards. At a charge of 0, one Ag atom nearby moves 1.4 Å towards the site, and then has 1 Al at 2.78 Å, 2 Cd at 2.84 Å and 2 S at 2.86 Å.", "HSE06 often makes so wide a gap too narrow, by a few tenths of an eV or, in the widest, by over 2 eV, so levels may lie further from one edge or both than is given, and one just inside the true gap may be missed."]}, "run_times": {"this_property": ["Our DFT code, r²SCAN single point (8 atoms, 75 k-points): 7 s on 4 vCPUs (AMD EPYC).", "Our DFT code, HSE06 single point with band energies (8 atoms, 75 k-points, bands at 2 k-points): 58 s on 16 vCPUs (AMD EPYC).", "Our DFT code, r²SCAN single point with band energies (8 atoms, 5×5×5 k-mesh, bands at 4 k-points): 8 s on 4 vCPUs (AMD EPYC).", "Our DFT code, r²SCAN DFPT Γ-point phonons, permittivity and Born charges with their ground state (8 atoms, 75 k-points, further k-points of its own for the field's response): 75 s on 4 vCPUs (Intel Xeon 6975P-C).", "pydefect, finite-size charge corrections, 18 runs: 2 to 3 s each on 4 vCPUs (AMD EPYC), summing to 39 s.", "Its runs, timed or not, include those on the perfect crystal, and the semilocal search for the defect's structures."]}}